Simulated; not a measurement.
{"formula": "Zr2TiNi4Sb4", "space_group": "I-42m", "property": "Raman spectrum", "method": {"name": "harmonic modes at Γ, from force constants, Born charges and Raman tensors by perturbation theory in r²SCAN, with Placzek's formula for a powder's areas at 532 nm and 300 K, off resonance", "program": "The DFT code, with our own scripts for the modes, their symmetries and their areas", "known_error": "In our tests on 40 insulators, half of 110 measured Raman lines were met within 1.4%, and nine in ten within 7%; the line of largest area was the one that is measured strongest in 8 of 10 crystals (whose spectra we took from memory), and no efficiency was set against a measured one."}, "notes": ["Strongest means of largest area. Widths aren't calculated, and a narrow line may stand taller.", "Only a few kinds of bond are examined in naming a mode's motion, so it may also stretch others.", "The values leave out spin–orbit coupling."], "caution": "Some of these results are doubtful; see the notes after them.", "structure": {"cell": {"a": 6.006, "c": 11.909}, "sites": [["Zr", "4d", 0, 0.5, 0.25], ["Ti", "2a", 0, 0, 0], ["Ni", "8i", 0.234, 0.234, 0.1254], ["Sb", "4c", 0, 0.5, 0], ["Sb", "4e", 0, 0, 0.2633]], "relaxed_in": "r²SCAN", "starting_structure": "a calculated one from the Open Quantum Materials Database"}, "values": {"lines_allowed_by_symmetry": 19, "strongest_line_cm-1": 222, "strongest_line_percent_of_area": 39, "strongest_line_efficiency_1e-9_per_cm_per_sr": 3600, "total_efficiency_1e-9_per_cm_per_sr": 9400, "lines": [{"frequency_cm-1": 104, "symmetry": "E", "area_percent_of_strongest": 3, "kinetic_energy_and_motion": "Sb 79%"}, {"frequency_cm-1": 110, "symmetry": "A1", "area_percent_of_strongest": 2, "kinetic_energy_and_motion": "Sb 91%"}, {"frequency_cm-1": 112, "symmetry": "B2", "area_percent_of_strongest": "<1", "kinetic_energy_and_motion": "Sb 74%, Zr 20%"}, {"frequency_cm-1": 119, "symmetry": "E", "area_percent_of_strongest": "<1", "kinetic_energy_and_motion": "Sb 70%, Zr 26%"}, {"frequency_cm-1": 128, "symmetry": "E", "area_percent_of_strongest": "<1", "kinetic_energy_and_motion": "Sb 76%"}, {"frequency_cm-1": 172, "symmetry": "E", "area_percent_of_strongest": "<1", "kinetic_energy_and_motion": "Ni 70%"}, {"frequency_cm-1": 185, "symmetry": "E", "area_percent_of_strongest": 26, "kinetic_energy_and_motion": "Ni 66%, Zr 24%; stretches Ni–Sb"}, {"frequency_cm-1": 187, "symmetry": "B1", "area_percent_of_strongest": 3, "kinetic_energy_and_motion": "Zr 58%, Ni 42%"}, {"frequency_cm-1": 189, "symmetry": "B2", "area_percent_of_strongest": "<1", "kinetic_energy_and_motion": "Ni 70%, Ti 19%; stretches Ni–Sb"}, {"frequency_cm-1": 210, "symmetry": "B2", "area_percent_of_strongest": 4, "kinetic_energy_and_motion": "Ni 47%, Sb 25%, Ti 24%; stretches Ni–Sb"}, {"frequency_cm-1": 211, "symmetry": "A1", "area_percent_of_strongest": 2, "kinetic_energy_and_motion": "Ni 94%; stretches Ni–Sb"}, {"frequency_cm-1": 214, "symmetry": "E", "area_percent_of_strongest": 1, "kinetic_energy_and_motion": "Sb 48%, Ni 41%; stretches Ni–Sb"}, {"frequency_cm-1": 222, "symmetry": "A1", "area_percent_of_strongest": 100, "kinetic_energy_and_motion": "Ni 98%; stretches Ni–Sb"}, {"frequency_cm-1": 223, "symmetry": "B1", "area_percent_of_strongest": 21, "kinetic_energy_and_motion": "Ni 58%, Zr 42%"}, {"frequency_cm-1": 240, "symmetry": "B2", "area_percent_of_strongest": 23, "kinetic_energy_and_motion": "Ni 50%, Ti 42%"}, {"frequency_cm-1": 244, "symmetry": "E", "area_percent_of_strongest": 32, "kinetic_energy_and_motion": "Ni 41%, Zr 36%"}, {"frequency_cm-1": 244, "symmetry": "B2", "area_percent_of_strongest": 12, "kinetic_energy_and_motion": "Zr 51%, Sb 35%"}, {"frequency_cm-1": 248, "symmetry": "E", "area_percent_of_strongest": "<1", "kinetic_energy_and_motion": "Ti 27%, Zr 26%, Sb 25%"}, {"frequency_cm-1": 256, "symmetry": "E", "area_percent_of_strongest": 28, "kinetic_energy_and_motion": "Ti 34%, Zr 26%, Sb 20%"}], "optical_modes_by_where_symmetry_allows_them": {"Raman": "3A1 + 2B1", "Raman and infrared": "5B2 + 9E", "neither Raman nor infrared": "2A2"}, "mean_electronic_permittivity": 18.84}, "ground_state": {"method": "r²SCAN", "program": "dft", "energy_above_hull_meV_per_atom": 13, "magnetic_order": "none"}, "notes_on_the_results": {"notes": ["A spectrum might not resolve the strongest and the line at 223.2 cm⁻¹. As one line, they would have an efficiency of 4377 × 10⁻⁹ per cm and steradian, but only vibrations that symmetry makes equal count as one line here.", "In the vibration at 222 cm⁻¹, with the largest move of an atom taken as 0.1 Å, the first-order changes of length include +0.02 Å for Ti–Ni (2.49 Å long), −0.10 to +0.05 Å for Ni–Sb (2.58 to 2.62 Å long, and changing most at 2.58) and −0.05 Å for Zr–Ni (2.59 Å long).", "For the three strongest lines, the sites with at least 15% of the kinetic energy are: Ni (98%) in the A1 line at 222 cm⁻¹; Ni (41%) and Zr (36%) in the E line at 244 cm⁻¹; Ti (34%), Zr (26%), Ni (19%) and Sb2 (17%) in the E line at 256 cm⁻¹. An element's sites are numbered in the structure's order.", "With a least direct gap of only 0.99 eV in r²SCAN, the Raman strengths are rough, and in our test a gap of 1.2 eV gave ZnO the wrong strongest line. They grow fast as a gap narrows, so any error in the gap shows in them, and a laser of 2.33 eV that is near the real gap, or above it, gives other strengths, by resonance.", "Polar modes are given at their transverse frequencies, with only the Raman area that is scattered within about 15 cm⁻¹ of those. Their longitudinal and oblique waves scatter at other frequencies, up to 271 cm⁻¹, and are left out of the lines, the total and the shares.", "A separate calculation of its harmonic spectrum, by frozen waves, found no imaginary mode at its own wavevectors.", "The remaining notes are on the crystal's structure and ground state.", "Without spin–orbit coupling, a narrow gap in r²SCAN of a compound of Sb, Te, Hg or Tl can be too wide as well as too narrow."]}, "run_times": {"this_property": ["r²SCAN DFPT Γ-point phonons, permittivity and Born charges with their ground state (11 atoms, 5×5×5 k-mesh, further k-points of its own for the field's response): 69 s on 16 vCPUs (AMD EPYC).", "r²SCAN DFPT Raman tensors and χ⁽²⁾ with their ground state (11 atoms, 4×4×4 k-mesh, 6×6×6 k-mesh for the density and further k-points of its own for the field's response): 5.1 min on 16 vCPUs (Intel Xeon).", "Together these used 99 vCPU-minutes."]}}